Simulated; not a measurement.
{"material": "amorphous SiO₂/largely crystalline HfO₂ with an oxide layer of 50% Al and 50% Ca, at 3.6×10¹⁴ cations/cm²", "family": "thinner and thicker dipole layers between amorphous silica and largely crystalline hafnia", "design": {"dopant": "Al", "codopant": "Ca", "share": 50, "cations": 4}, "added_cations_1e14_per_cm2": {"Al": 1.81, "Ca": 1.81}, "method": "Learned potentials made this structure. NEP89 quenched the two films, and PET-MAD relaxed them, and then, with every mass set to 25 u, melted the middle of the stack at 5000 K, held it at 3200 K for 4.5 ps, cooled it to 1400 K in 9 ps and then to 100 K, and relaxed it. r²SCAN at 500 eV (PAW, Γ point, dipole correction) then relaxed it for up to 12 steps, towards 0.12 eV/Å. Atoms tagged 0 stayed where the potentials put them, and those tagged 2 moved as one body. The undoped stacks' and crystalline oxides' values were calculated beforehand in the DFT code, with the same PAW files. A threshold shift is the vacuum step of a blank, which is the same stack with a layer of HfO₂, less this stack's. The blank's layer has as many cations as this one. What HSE06 adds to the blank is taken from a blank with eight. No cell was tested for whether bonds still join the silica to the hafnia.", "check_against_measurements": "At this dose the method failed its check. With La, Al and Y, mean shifts from the blank were 0.165 V off, where predicting no shift gives 0.166, though the three came out in the measured order. From the stack with no layer, which wasn't the check's zero, they were 0.05 V off. The measured values were interpolated or scaled from other doses, and the other elements and quantities are unchecked at this one. Measured with Al alone, in other stacks: +40 mV for each 10¹⁴/cm² (Suarez-Segovia et al., IEEE Electron Device Letters), and +0.12 V for 0.56 nm of its oxide (Zheng et al., IEEE Transactions on Electron Devices, 2022). No measured shift was compared for Ca.", "limits": "There is no silicon channel, gate metal or fixed charge, and the layer was put at the interface by hand. The potentials have no explicit long-range electrostatics. PET-MAD's energies favour large dipoles more than r²SCAN's do, so it probably exaggerates differences between layers. The slab's free faces can set its gap. The melt's height is fixed by an assumed volume for each oxide, which the added thickness mostly repeats.", "note": "This is one small glass. Its step scatters from glass to glass by 0.6 to 1.2 V, depending on the layer, so only the mean of many is a prediction. A state's shares are as the DFT code divides it among the atoms, and another division would give other shares.", "zero_of_the_shifts": "The blank only adds HfO₂ to HfO₂, which should shift nothing, yet its vacuum step lies 0.21 ± 0.05 V from that of the stack with no layer, for an unknown cause. So the zero of these shifts is unsure by about that much, and those from the blank were mostly more negative than the measured ones.", "threshold_shift_of_all_cells_V": {"mean": -0.305, "standard_error": 0.076, "cells": 128, "mean_from_the_stack_with_no_layer": -0.091}, "r2SCAN": {"vacuum_step_hafnia_less_silica_eV": -1.577, "slab_gap_eV": 4.204, "highest_filled_state_shares": {"O": 0.93, "Si": 0.0, "Hf": 0.04, "Ca": 0.02, "Al": 0.0}, "lowest_empty_state_shares": {"O": 0.4, "Si": 0.0, "Hf": 0.6, "Ca": 0.0, "Al": 0.0}, "threshold_shift_V": 1.063, "largest_force_left_eV_per_angstrom": 0.054, "dopants": {"Al": {"effective_coordination_number": 3.83, "oxygen_bond_angstrom": 1.74, "share_of_its_oxygens_on_Si": 0.86, "share_of_its_oxygens_on_Hf": 0.14}, "Ca": {"effective_coordination_number": 4.7, "oxygen_bond_angstrom": 2.371, "share_of_its_oxygens_on_Si": 0.44, "share_of_its_oxygens_on_Hf": 0.67}}, "Si_O_Si_bridges": 43, "oxygens_on_one_Si": 10, "O_O_bonds": 0}, "structure_from_the_learned_potentials": {"cell_angstrom": [10.5, 10.5, 28.0], "elements": "O O O Si O O Si O O Si Si Si O O Si Si O Si O Si O Si Si Si O O Si O Si O O O Si Si O O Si O O Si O O Si O O O O O O O O O O Si O Si Si O O Si O O O O O O O O Si O O O O Hf Hf O O O O O O O O Hf Hf O O Hf O O O Hf O O O O Hf Hf O O O O Hf O Hf O O O Hf O Hf Hf O O O O O Hf Hf Hf O O O Hf Hf O O Hf O Hf O O O Hf O Hf O O O O Hf O Hf O O Ca Al O O Ca O Al O", "tags": "011011110011110001000010000011011101011110111101000011001110011110001010212112212221211212111111112222111222212212111221122122111222221121122211111111111", "positions_angstrom": [[9.99, 1.163, 5.554], [6.795, 1.202, 11.161], [3.471, 8.597, 13.624], [6.334, 0.602, 7.344], [10.255, 8.333, 9.513], [9.488, 5.118, 11.445], [9.906, 3.624, 11.833], [0.45, 9.624, 11.612], [8.33, 4.993, 8.046], [7.31, 4.896, 9.31], [10.471, 1.804, 9.46], [4.208, 8.716, 9.959], [8.257, 9.532, 10.81], [0.106, 3.004, 10.505], [10.016, 8.405, 7.934], [2.273, 7.023, 7.164], [2.165, 5.665, 6.266], [8.37, 6.252, 11.606], [5.89, 4.426, 8.63], [10.462, 2.546, 6.343], [2.137, 4.033, 8.335], [7.879, 7.685, 6.12], [4.3, 3.688, 11.535], [8.198, 4.75, 6.43], [9.816, 9.944, 7.434], [5.176, 10.099, 6.792], [4.969, 8.501, 7.014], [7.59, 0.715, 6.325], [4.453, 0.634, 11.66], [7.459, 6.252, 10.217], [8.616, 7.689, 7.558], [4.332, 2.145, 11.101], [1.792, 4.841, 12.469], [9.674, 8.789, 10.948], [2.608, 6.528, 8.689], [7.649, 3.639, 10.223], [9.007, 10.452, 6.108], [3.2, 4.024, 12.664], [3.969, 4.59, 10.236], [7.699, 0.376, 10.116], [2.826, 0.272, 11.909], [3.49, 7.952, 6.569], [6.321, 9.92, 13.849], [9.306, 7.553, 11.879], [9.052, 1.15, 9.756], [4.309, 7.634, 11.162], [8.546, 9.016, 5.357], [0.64, 3.789, 12.872], [6.987, 0.029, 8.709], [0.841, 7.789, 7.213], [8.214, 6.169, 5.587], [1.482, 3.083, 5.982], [6.033, 8.621, 12.892], [4.653, 7.8, 12.747], [6.249, 7.796, 6.276], [5.566, 3.624, 7.231], [2.576, 5.111, 9.532], [7.448, 6.007, 12.86], [1.215, 0.796, 9.75], [2.477, 4.132, 6.75], [10.492, 2.224, 7.926], [8.731, 2.771, 12.545], [4.916, 10.074, 10.53], [2.618, 9.131, 9.858], [5.789, 3.862, 12.292], [5.664, 2.043, 7.544], [4.088, 3.887, 6.603], [4.992, 8.235, 8.602], [1.775, 10.196, 10.779], [6.736, 4.058, 6.183], [1.684, 5.307, 10.885], [9.41, 3.754, 6.0], [3.556, 0.368, 20.629], [8.88, 0.366, 18.402], [2.143, 5.625, 21.114], [1.25, 1.567, 14.976], [2.342, 9.087, 18.934], [8.764, 2.126, 22.594], [8.766, 9.122, 22.595], [2.804, 5.667, 18.949], [1.028, 0.375, 20.829], [6.279, 3.876, 20.829], [0.706, 9.126, 22.641], [6.552, 5.538, 16.906], [10.06, 0.374, 22.221], [7.721, 3.77, 17.047], [4.643, 6.338, 13.393], [2.144, 9.125, 21.115], [5.192, 4.175, 17.579], [8.765, 5.626, 22.596], [10.13, 8.84, 18.451], [9.013, 3.957, 18.555], [7.694, 2.09, 19.041], [7.638, 9.111, 18.938], [7.526, 5.63, 18.989], [2.371, 0.244, 16.966], [3.607, 7.478, 18.459], [6.236, 2.284, 17.538], [8.807, 7.369, 20.637], [3.514, 9.123, 22.587], [8.808, 0.37, 20.638], [0.705, 2.126, 22.642], [1.083, 9.194, 17.149], [4.862, 9.304, 18.387], [2.246, 7.499, 14.685], [6.28, 0.377, 20.829], [3.554, 3.872, 20.631], [1.026, 3.875, 20.826], [4.807, 7.375, 22.216], [10.088, 2.335, 18.123], [7.396, 9.126, 21.122], [2.142, 2.126, 21.114], [7.75, 7.382, 16.875], [5.953, 2.125, 22.642], [2.479, 7.59, 16.721], [5.698, 9.5, 15.321], [10.193, 0.213, 16.802], [4.807, 0.374, 22.215], [10.06, 3.874, 22.22], [1.191, 1.976, 16.87], [2.319, 2.028, 18.95], [1.029, 7.374, 20.828], [6.281, 7.376, 20.831], [3.451, 3.785, 18.468], [4.807, 3.875, 22.215], [5.954, 5.624, 22.643], [6.25, 4.97, 15.127], [6.4, 8.98, 17.131], [4.701, 1.275, 16.705], [7.394, 2.126, 21.121], [3.512, 2.123, 22.585], [3.514, 5.626, 22.586], [0.707, 5.624, 22.641], [10.06, 7.374, 22.22], [1.677, 6.084, 13.494], [8.903, 7.239, 18.555], [3.556, 7.371, 20.63], [4.935, 2.108, 19.046], [10.028, 5.636, 18.22], [8.805, 3.873, 20.638], [7.395, 5.626, 21.123], [5.954, 9.127, 22.642], [3.774, 0.522, 18.484], [5.224, 7.064, 17.337], [5.117, 0.511, 13.179], [9.945, 0.29, 14.339], [7.226, 2.81, 11.649], [7.8, 10.434, 13.929], [7.322, 0.425, 17.142], [3.394, 0.587, 14.829], [0.862, 8.81, 15.097], [6.039, 5.292, 13.477], [2.274, 3.621, 16.903]]}, "structure_after_r2SCAN": {"cell_angstrom": [10.5, 10.5, 28.0], "elements": "O O O Si O O Si O O Si Si Si O O Si Si O Si O Si O Si Si Si O O Si O Si O O O Si Si O O Si O O Si O O Si O O O O O O O O O O Si O Si Si O O Si O O O O O O O O Si O O O O Hf Hf O O O O O O O O Hf Hf O O Hf O O O Hf O O O O Hf Hf O O O O Hf O Hf O O O Hf O Hf Hf O O O O O Hf Hf Hf O O O Hf Hf O O Hf O Hf O O O Hf O Hf O O O O Hf O Hf O O Ca Al O O Ca O Al O", "tags": "011011110011110001000010000011011101011110111101000011001110011110001010212112212221211212111111112222111222212212111221122122111222221121122211111111111", "positions_angstrom": [[9.99, 1.163, 5.554], [6.768, 1.162, 11.135], [3.368, 8.526, 13.475], [6.334, 0.602, 7.344], [10.241, 8.296, 9.513], [9.454, 5.093, 11.625], [9.839, 3.554, 11.84], [0.412, 9.606, 11.596], [8.33, 4.993, 8.046], [7.31, 4.896, 9.31], [10.442, 1.807, 9.455], [4.148, 8.673, 9.925], [8.222, 9.476, 10.802], [-0.017, 3.059, 10.435], [10.016, 8.405, 7.934], [2.273, 7.023, 7.164], [2.165, 5.665, 6.266], [8.336, 6.235, 11.672], [5.89, 4.426, 8.63], [10.462, 2.546, 6.343], [2.137, 4.033, 8.335], [7.879, 7.685, 6.12], [4.276, 3.615, 11.446], [8.198, 4.75, 6.43], [9.816, 9.944, 7.434], [5.176, 10.099, 6.792], [4.969, 8.501, 7.014], [7.59, 0.715, 6.325], [4.43, 0.578, 11.63], [7.477, 6.223, 10.25], [8.616, 7.689, 7.558], [4.312, 2.07, 11.024], [1.75, 4.668, 12.392], [9.645, 8.747, 10.937], [2.608, 6.528, 8.689], [7.67, 3.622, 10.197], [9.007, 10.452, 6.108], [3.183, 3.906, 12.591], [3.955, 4.564, 10.188], [7.694, 0.335, 10.115], [2.798, 0.245, 11.905], [3.49, 7.952, 6.569], [6.232, 9.754, 13.765], [9.29, 7.537, 11.909], [9.068, 1.075, 9.772], [4.197, 7.522, 11.064], [8.546, 9.016, 5.357], [0.644, 3.578, 12.802], [6.987, 0.029, 8.709], [0.841, 7.789, 7.213], [8.214, 6.169, 5.587], [1.482, 3.083, 5.982], [5.945, 8.541, 12.701], [4.562, 7.725, 12.635], [6.249, 7.796, 6.276], [5.566, 3.624, 7.231], [2.564, 5.102, 9.511], [7.348, 6.039, 12.89], [1.208, 0.842, 9.787], [2.477, 4.132, 6.75], [10.492, 2.224, 7.926], [8.659, 2.703, 12.524], [4.88, 10.0, 10.524], [2.57, 9.138, 9.828], [5.757, 3.834, 12.169], [5.664, 2.043, 7.544], [4.088, 3.887, 6.603], [4.992, 8.235, 8.602], [1.741, 10.193, 10.77], [6.736, 4.058, 6.183], [1.641, 5.219, 10.843], [9.41, 3.754, 6.0], [3.386, -0.053, 20.423], [8.713, -0.029, 18.208], [1.974, 5.203, 20.908], [1.053, 1.233, 14.79], [2.168, 8.694, 18.738], [8.595, 1.705, 22.387], [8.597, 8.701, 22.388], [2.634, 5.255, 18.741], [0.859, -0.046, 20.622], [6.11, 3.455, 20.623], [0.537, 8.704, 22.434], [6.389, 5.13, 16.744], [9.89, -0.047, 22.015], [7.553, 3.36, 16.833], [4.545, 6.289, 13.354], [1.975, 8.703, 20.908], [5.03, 3.764, 17.392], [8.596, 5.205, 22.39], [9.96, 8.414, 18.233], [8.83, 3.545, 18.352], [7.526, 1.69, 18.839], [7.466, 8.682, 18.744], [7.364, 5.208, 18.789], [2.202, -0.121, 16.757], [3.445, 7.078, 18.275], [6.064, 1.874, 17.331], [8.638, 6.948, 20.43], [3.345, 8.701, 22.381], [8.638, -0.051, 20.431], [0.536, 1.704, 22.435], [0.939, 8.819, 16.972], [4.679, 8.903, 18.186], [2.243, 7.281, 14.525], [6.111, -0.044, 20.622], [3.385, 3.451, 20.424], [0.857, 3.453, 20.62], [4.638, 6.953, 22.009], [9.915, 1.926, 17.961], [7.226, 8.705, 20.915], [1.973, 1.705, 20.907], [7.588, 6.957, 16.681], [5.784, 1.704, 22.436], [2.361, 7.239, 16.544], [5.62, 9.146, 15.169], [10.045, -0.174, 16.63], [4.638, -0.047, 22.008], [9.89, 3.453, 22.014], [1.007, 1.6, 16.688], [2.151, 1.622, 18.746], [0.86, 6.953, 20.621], [6.111, 6.955, 20.624], [3.285, 3.385, 18.261], [4.638, 3.453, 22.008], [5.785, 5.203, 22.436], [6.058, 4.631, 14.951], [6.243, 8.552, 16.975], [4.525, 0.892, 16.498], [7.225, 1.705, 20.914], [3.343, 1.702, 22.378], [3.345, 5.205, 22.379], [0.538, 5.202, 22.434], [9.89, 6.953, 22.014], [1.578, 5.898, 13.406], [8.75, 6.818, 18.349], [3.387, 6.949, 20.423], [4.785, 1.682, 18.853], [9.859, 5.213, 18.012], [8.635, 3.452, 20.431], [7.226, 5.204, 20.916], [5.785, 8.706, 22.436], [3.609, 0.125, 18.276], [5.073, 6.653, 17.196], [5.073, 0.413, 13.149], [9.868, -0.132, 14.166], [7.19, 2.776, 11.596], [7.698, 10.282, 13.872], [7.158, 0.007, 16.98], [3.175, 0.339, 14.601], [0.791, 8.513, 14.91], [5.941, 5.22, 13.38], [2.128, 3.216, 16.695]]}, "run_times": ["melt and quench of 2 cells with the learned potential PET-MAD, 64 runs (153 atoms): 3,004 to 7,152 s each on 4 vCPUs (AMD EPYC).", "r²SCAN relaxation, 128 runs (153 atoms): 80 to 699 s each on 16 vCPUs (AMD EPYC, Intel Xeon).", "HSE06 single point, 4 runs (153 atoms): 375 to 753 s each on 16 vCPUs (AMD EPYC, Intel Xeon)."]}